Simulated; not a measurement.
{"formula": "Na2Ta2(P2O7)3", "space_group": "P6_3/m", "property": "dielectric response", "method": {"name": "r²SCAN perturbation theory, at 0 K", "program": "dft", "known_error": "In our tests against measurements, in r²SCAN, electronic permittivities under 5, in transition metals' compounds, were typically 10% off (4 crystals), and static ones under 20 were 4% off (85, mostly measured at room temperature)."}, "notes": ["The indices and the reflectance, at normal incidence, hold well below the gap and above the vibrations, and the polarisability is by Clausius and Mossotti's relation. A single permittivity is a mean over directions, and the single index and the reflectance follow from the mean electronic permittivity. The principal indices are listed lowest first, and the birefringence is their spread.", "Tensors have x along a and y in the plane of a and b, and a Born tensor is that of the atom at its site's listed position, with a row for each direction of the field. An element's sites are numbered in the structure's order.", "The listed frequencies are harmonic, at Γ and transverse, with each degenerate set given once. Stability away from Γ wasn't calculated.", "The values leave out spin–orbit coupling.", "The remaining notes are on the crystal's structure and ground state.", "In a wide-gap oxide of Ti, V, Nb, Ta, Mo or W, the gap in r²SCAN is typically 0 to 15% below the measured edge of absorption, by our tests."], "values": {"static_permittivity": 7.17, "electronic_permittivity": 2.68, "ionic_permittivity": 4.48, "refractive_index": 1.64, "principal_refractive_indices": [1.615, 1.65, 1.65], "birefringence": 0.035, "reflectance_below_the_gap": 0.059, "electronic_polarisability_Å3_per_formula_unit": 38.9, "static_permittivity_tensor": [[7.32, 0, 0], [0, 7.32, 0], [0, 0, 6.87]], "electronic_permittivity_tensor": [[2.72, 0, 0], [0, 2.72, 0], [0, 0, 2.61]], "born_charges_e": [{"site": "Na1", "mean": 1.22, "tensor": [[1.25, -0.08, 0], [0.08, 1.25, 0], [0, 0, 1.16]]}, {"site": "Na2", "mean": 1.19, "tensor": [[1.28, -0.08, 0], [0.08, 1.28, 0], [0, 0, 1.0]]}, {"site": "Ta", "mean": 6.63, "tensor": [[6.99, -0.58, 0], [0.58, 6.99, 0], [0, 0, 5.93]]}, {"site": "P", "mean": 4.14, "tensor": [[4.4, 1.01, -0.32], [0.47, 3.51, -0.65], [0.55, 0.02, 4.49]]}, {"site": "O1", "mean": -1.94, "tensor": [[-1.08, -0.02, 0], [0.11, -0.95, 0], [0, 0, -3.79]]}, {"site": "O2", "mean": -1.41, "tensor": [[-1.41, 0.26, 0.08], [0.3, -1.6, 0.05], [-0.06, 0, -1.23]]}, {"site": "O3", "mean": -2.18, "tensor": [[-1.92, -1.4, 1.12], [-1.11, -2.59, 1.43], [0.71, 1.29, -2.02]]}, {"site": "O4", "mean": -2.19, "tensor": [[-3.89, -0.24, 1.24], [-0.54, -0.98, 0.1], [1.4, 0.04, -1.69]]}], "infrared_active_frequencies_cm-1": [109, 120, 142, 156, 171, 176, 199, 230, 243, 253, 258, 282, 291, 347, 353, 386, 400, 463, 478, 509, 581, 599, 641, 741, 907, 949, 1072, 1086, 1221, 1271, 1276], "permittivity_that_each_adds": [0.0, 0.01, 0.01, 0.04, 0.02, 0.05, 0.2, 0.84, 0.17, 0.98, 0.0, 0.04, 0.31, 0.09, 0.11, 0.03, 0.09, 0.03, 0.36, 0.02, 0.03, 0.01, 0.0, 0.03, 0.33, 0.57, 0.0, 0.03, 0.0, 0.0, 0.07], "other_optical_frequencies_cm-1": [58, 59, 84, 87, 93, 106, 109, 125, 125, 129, 130, 145, 153, 155, 156, 159, 165, 166, 166, 180, 190, 197, 197, 204, 216, 225, 234, 235, 237, 238, 253, 258, 263, 267, 277, 283, 312, 322, 332, 351, 366, 386, 387, 389, 391, 407, 415, 426, 429, 458, 460, 461, 486, 492, 513, 514, 532, 557, 584, 585, 586, 590, 598, 598, 639, 648, 649, 738, 747, 754, 899, 906, 952, 954, 960, 960, 962, 1076, 1076, 1079, 1082, 1106, 1138, 1158, 1238, 1256, 1262, 1272, 1295, 1312, 1339], "highest_polar_longitudinal_frequency_cm-1": 1319}, "structure": {"cell": {"a": 9.087, "c": 12.668}, "sites": [["Na", "2a", 0, 0, 0.25], ["Na", "2b", 0, 0, 0], ["Ta", "4f", "1/3", "2/3", 0.0247], ["P", "12i", 0.0211, 0.3593, 0.6346], ["O", "6h", 0.442, 0.3805, 0.25], ["O", "12i", 0.0423, 0.2098, 0.6266], ["O", "12i", 0.1428, 0.5111, 0.5657], ["O", "12i", 0.1623, 0.6785, 0.1122]], "relaxed_in": "r²SCAN", "starting_structure": "a calculated one from the Materials Project"}, "ground_state": {"method": "r²SCAN", "program": "dft", "energy_above_hull_meV_per_atom": 0, "magnetic_order": "none"}, "notes_on_the_results": {"notes": ["Of the 4.48 that the ions add to the mean permittivity, 0.98 comes from the vibration at 253 cm⁻¹ (kinetic energy 66% O and 23% Ta), 0.84 from that at 230 cm⁻¹ (56% O and 29% Na) and 0.57 from that at 949 cm⁻¹ (68% O and 32% P). The lowest vibration that adds 0.1 or more is at 199 cm⁻¹ (63% Na and 33% O), and adds 0.20. The polar vibrations' mean frequency, weighted by what each adds and taken over inverse squares, is 296 cm⁻¹. That leaves out those under 176 cm⁻¹, which together add only 0.09.", "The lowest optical vibration's kinetic energy is 47% Ta and 46% O, and the highest one's 59% O and 41% P.", "The structure's symmetry forbids piezoelectricity."]}, "run_times": {"this_property": ["r²SCAN DFPT Γ-point phonons, permittivity and Born charges with their ground state (62 atoms, 18 k-points, further k-points of its own for the field's response): 6.8 min on 16 vCPUs (Intel Xeon)."]}}